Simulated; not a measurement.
{"formula": "HfTi2Ni4As4", "space_group": "Pm", "property": "Bader charges", "method": {"name": "r²SCAN, with Bader's analysis of the density", "program": "our DFT code", "known_error": "In our tests on over 100 crystals, our DFT code's and VASP's mean charges of an element differed by 0.01 e in the median, and by about 0.3 e at most, in perchlorates, where our DFT code's match a calculation with all the electrons."}, "notes": ["Sites are numbered by element in the order of the structure's list, and are given only where an element's atoms differ by 0.05 e or more.", "A Bader charge is not an oxidation state: in a salt it's usually smaller, and in an alloy it also counts how the atoms share the space.", "Our own script averages the atoms' charges, and gives any maximum of the density on a bond between two like atoms of a non-metal or metalloid to those atoms.", "Electrons between the atoms, as in an electride, count as an atom's unless the density has a maximum there.", "The values leave out spin–orbit coupling."], "structure": {"cell": {"a": 6.206, "b": 3.721, "c": 7.096, "beta": 90.11}, "sites": [["Hf", "1a", 0, 0, 0], ["Ti", "1b", 0.0615, 0.5, 0.3761], ["Ti", "1b", 0.5503, 0.5, 0.5032], ["Ni", "1a", 0.3824, 0, 0.2493], ["Ni", "1a", 0.8954, 0, 0.629], ["Ni", "1b", 0.1505, 0.5, 0.7457], ["Ni", "1b", 0.6753, 0.5, 0.1292], ["As", "1a", 0.2786, 0, 0.5778], ["As", "1a", 0.7663, 0, 0.3195], ["As", "1b", 0.3021, 0.5, 0.0613], ["As", "1b", 0.7547, 0.5, 0.8048]], "relaxed_in": "r²SCAN", "starting_structure": "a calculated one from the Open Quantum Materials Database"}, "values": {"mean_charges_e": {"Hf": 1.7, "Ti": 1.42, "Ni": -0.2, "As": -0.94}, "charges_of_unlike_sites_e": {"Ni1": -0.21, "Ni2": -0.22, "Ni3": -0.2, "Ni4": -0.15, "As1": -0.93, "As2": -1.17, "As3": -0.9, "As4": -0.75}, "mean_basin_volumes_Å3": {"Hf": 13.1, "Ti": 10.2, "Ni": 12.6, "As": 19.9}}, "ground_state": {"method": "r²SCAN", "program": "our DFT code", "energy_above_hull_meV_per_atom": 0, "magnetic_order": "none"}, "run_times": {"this_property": ["Our DFT code, r²SCAN single point with Bader charges (11 atoms, 512 k-points): 36 s on 16 vCPUs (AMD EPYC)."]}}